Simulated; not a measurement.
{"formula": "Pb(AsF6)F", "space_group": "P-1", "property": "surface energy and band edges", "of": {"face": "(1 0 1)", "termination": "F, with Pb at 0.18 Å and F at 0.76 Å beneath it as cut"}, "method": {"name": "r²SCAN+rVV10 on a slab, with HSE06 for the band edges that are marked so", "program": "dft", "known_error": "In our tests on ten faces, ionisation energies were on average 0.4 eV off in HSE06 and 0.8 in r²SCAN, and up to 1.1 and 1.7 too low (MgO), and seven faces' affinities 0.3 and 0.4 eV off on average, and up to 0.9 and 1.2; the surface energy is untested."}, "notes": ["Layers, chains or molecules can stay where the learned potential left them, with forces under the limit, so the outer atoms' moves are unsure.", "The cut isn't flat, but goes round some atoms.", "The cut breaks 3.0 Pb–F (2.45 Å) bonds per nm², for the two new faces together.", "The slab is bare and stoichiometric. A learned potential (PET-OMat) chose its cut and starting positions, from which r²SCAN+rVV10 relaxed it, with its middle held. A reconstruction may have been missed.", "The remaining notes are on the crystal's structure and ground state.", "Without spin–orbit coupling, the gap in r²SCAN+rVV10 of a halide of Tl or Pb is typically about 10% too narrow.", "With spin–orbit coupling a gap in r²SCAN+rVV10 is usually too narrow, so it needn't be nearer the real one than the gap without."], "caution": "Some of these results are doubtful; see the notes after them.", "structure": {"cell": {"a": 4.608, "b": 7.194, "c": 7.355, "alpha": 106.36, "beta": 101.82, "gamma": 90.48}, "sites": [["Pb", "2i", 0.1753, 0.3466, 0.2914], ["As", "2i", 0.3508, 0.1868, 0.7858], ["F", "2i", 0.0702, 0.063, 0.8395], ["F", "2i", 0.1261, 0.185, 0.563], ["F", "2i", 0.2106, 0.4062, 0.8941], ["F", "2i", 0.2807, 0.5753, 0.5892], ["F", "2i", 0.3684, 0.6877, 0.2668], ["F", "2i", 0.4266, 0.8002, 0.9886], ["F", "2i", 0.4831, 0.9678, 0.6798]], "relaxed_in": "r²SCAN+rVV10", "starting_structure": "a measured one from the Crystallography Open Database", "slab": {"atoms": 90, "thickness_A": 17.2, "surface_cell": {"a": 7.19, "b": 9.45, "gamma": 102.4}}}, "values": {"surface_energy_J_per_m2": 0.37, "ionisation_energy_eV": 8.32, "electron_affinity_eV": 3.31, "ionisation_energy_hse06_eV": 8.91, "electron_affinity_hse06_eV": 2.89, "gap_at_face_eV": 5.01, "tensile_surface_stress_averaged_over_directions_N_per_m": 0.2, "outer_atoms_move_out_from_slab_middle_A": {"F": 0.13}}, "ground_state": {"method": "r²SCAN+rVV10", "program": "dft", "energy_above_hull_meV_per_atom": 0, "magnetic_order": "none"}, "notes_on_the_results": {"notes": ["Relaxed in a learned potential, the crystal itself gains a little by distorting, which may have lowered this surface energy by up to 0.02 J/m².", "The values leave out spin–orbit coupling, which takes the crystal's gap from 5.01 to 4.88 eV, and can move both band edges.", "Another cut of this face gives 0.36 J/m²."]}, "run_times": {"this_property": ["The learned potential PET-OMat, first guess at the structure, which DFT may not use (18 atoms): 18 s on 4 vCPUs (Intel Xeon).", "The learned potential PET-OMat, screening and relaxations of candidate slabs, 4 runs (at most 128 atoms): from 2.8 min (1 face) to 15 min (16 faces) on 16 vCPUs, summing to 30 min.", "r²SCAN+rVV10 relaxation in a fixed cell, 8 runs (cell with vacuum): from 37 s (54 atoms, 6 k-points, 9 steps) to 1.8 min (162 atoms, 6 k-points, 6 steps) on 16 vCPUs (AMD EPYC), summing to 8.4 min.", "r²SCAN+rVV10 single point, 15 runs: from 7 s (18 atoms, 60 k-points) to 91 s (162 atoms, 6 k-points, cell with vacuum) on 16 vCPUs (AMD EPYC), summing to 6.6 min.", "r²SCAN+rVV10 single point with band energies, 4 runs (cell with vacuum): from 63 s (90 atoms, 9 k-points, bands at 17 k-points) to 4.5 min (90 atoms, 10 k-points, bands at 22 k-points) on 16 vCPUs (AMD EPYC), summing to 11 min.", "r²SCAN+rVV10 single point with band energies, 2 runs (18 atoms, bands at 1 k-point): 13 s (24 k-points) and 16 s (40 k-points) on 4 vCPUs (AMD EPYC).", "HSE06 single point with band energies (18 atoms, 24 k-points, bands at 3 k-points): 15 s on 16 vCPUs (AMD EPYC).", "HSE06 single point, 4 runs (cell with vacuum): from 63 s (54 atoms, 4 k-points) to 2.4 min (108 atoms, 2 k-points) on 16 vCPUs (AMD EPYC), summing to 6.5 min.", "Together these used 17 vCPU-hours.", "These runs were for 4 cuts of its faces together."]}}